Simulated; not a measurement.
{"formula": "ZrTa2Mn3", "space_group": "P4/mmm", "property": "a calculation that gave no result", "of": {"calculation": "the spins' linear response", "settings": {"transition": "Curie", "functional": "r2SCAN"}}, "method": {"name": "the spins' linear response, for the crystal as relaxed in r²SCAN", "program": "dft"}, "caution": "The crystal's structure or ground state is in some doubt; see the notes after the results.", "structure": {"cell": {"a": 3.079, "c": 9.31}, "sites": [["Zr", "1a", 0, 0, 0], ["Ta", "2g", 0, 0, 0.336], ["Mn", "1d", 0.5, 0.5, 0.5], ["Mn", "2h", 0.5, 0.5, 0.1796]], "relaxed_in": "r²SCAN", "starting_structure": "a calculated one from the Alexandria database"}, "ground_state": {"method": "r²SCAN", "program": "dft", "energy_above_hull_meV_per_atom": 102, "magnetic_order": "ferromagnetic", "kind_of_order_is_decided_in_this_method": false}, "notes_on_the_results": {"notes": ["The calculation in r²SCAN gave no ordering temperature. In this calculation the moments die, so there is nothing to couple.", "The remaining notes are on the crystal's structure and ground state.", "The magnetic order is undecided, since the lowest states are too close to rank with confidence. DFT often gives a metal weak moments that the real one lacks, so this one's may not be real."]}, "run_times": {"this_calculation": ["r²SCAN single point (6 atoms, 144 k-points, spin-polarised, light settings): 7 s on 4 vCPUs (AMD EPYC)."]}}